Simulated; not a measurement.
{"formula": "Tl3BSe3", "space_group": "P2_1/m", "property": "point defect", "of": {"defect": "interstitial Se"}, "method": {"name": "r²SCAN+rVV10 supercell at one k-point, searched from several starting structures in PBEsol, corrected for its size, and set against HSE06's band edges", "program": "VASP 6.6.1, with our DFT code for the band edges and the permittivity, and pydefect 0.10.1 for the correction"}, "notes": ["Charges from +2 to −2 were calculated, in a supercell of 56 atoms whose images lie 12.2 Å apart. There, at one mean-value k-point, away from Γ, VASP relaxed 16 defect structures with PBEsol, and then, with r²SCAN+rVV10, the best at each charge that the defect held. A relaxation stops, often at its first step in the second functional, once it is predicted to gain under 4 meV more in the first or 8 meV in the second, and that gain is counted. One that runs out of steps may have up to 50 meV left. The size correction (after Kumagai and Oba) uses a static permittivity of 22 to 32 by axis.", "The remaining notes are on the crystal's structure and ground state.", "Without spin–orbit coupling, a narrow gap in r²SCAN+rVV10 of a compound of Sb, Te, Hg or Tl can be too wide as well as too narrow.", "With spin–orbit coupling a gap in r²SCAN+rVV10 is usually too narrow, so it needn't be nearer the real one than the gap without."], "caution": "Some of these results are doubtful; see the notes after them.", "structure": {"cell": {"a": 5.546, "b": 10.098, "c": 6.832, "beta": 97.01}, "sites": [["Tl", "2e", 0.1921, 0.25, 0.0201], ["Tl", "4f", 0.2679, 0.5571, 0.6672], ["B", "2e", 0.6071, 0.25, 0.7389], ["Se", "2e", 0.3106, 0.25, 0.5519], ["Se", "4f", 0.2456, 0.5822, 0.1669]], "relaxed_in": "r²SCAN+rVV10", "starting_structure": "a measured one from the Crystallography Open Database"}, "values": {"host_band_gap_eV": 1.23, "stable_charges": [0, -2], "transition_levels": [{"charges": "0/-2", "above_valence_band_eV": 0.9, "below_conduction_band_eV": 0.34}], "formation_energy_with_fermi_level_at_valence_band_top_eV": {"+2": 1.17, "+1": 0.89, "0": 0.67, "-1": 1.9, "-2": 2.46}, "formation_energy_with_fermi_level_in_mid_gap_eV": 0.67, "growth_for_these_energies": {"favours_the_defect": "most", "chemical_potentials_from_elements_at_0_K_eV": {"Se": -0.15}, "in_equilibrium_with": ["solid TlBSe₂ (structure by analogy)", "solid TlSe from the Materials Project"]}, "opposite_growth": {"chemical_potentials_from_elements_at_0_K_eV": {"Se": -0.31}, "in_equilibrium_with": ["solid Tl₄B₉Se₉ (structure by analogy)", "solid Tl₂Se (structure by analogy)"], "adds_to_formation_energy_eV": 0.16}, "capture_of_a_carrier": {"charge_before": -1, "captures": "electron", "zero_phonon_line_eV": 0.67, "relaxation_energy_eV": 0.38, "mean_phonon_energy_meV": 18, "huang_rhys_factor": 20.7, "classical_barrier_to_nonradiative_capture_eV": 0.06, "emission_peak_if_radiative_eV": null, "emission_width_at_300_K_eV": null}}, "ground_state": {"method": "r²SCAN+rVV10", "program": "our DFT code", "energy_above_hull_meV_per_atom": 0, "magnetic_order": "none"}, "notes_on_the_results": {"notes": ["Aligned by the mean electrostatic potential, HSE06's valence-band top lies 0.10 eV below r²SCAN+rVV10's, and its conduction-band bottom 0.09 eV above r²SCAN+rVV10's, whose gap is 1.05 eV with the supercell's settings. These values leave out spin–orbit coupling, which narrows the ground state's gap by 0.14 eV. Unless it is said below, a deep level stays put while those edges move, so its depth changes by that edge's shift.", "The level (0/−2) takes more than one electron at once (negative U), and there the charge −1 lies 0.34 eV higher. No positive state was found to be stable in the gap (though the crossing (+1/0) lies only 0.22 eV inside the valence band).", "At a charge of −2, it has 1 B at 2.05 Å and 3 Tl at 2.83 to 3.00 Å, and 2 Tl atoms have moved 1.0 Å away from it. At a charge of 0, it has 2 Se at 2.57 to 2.66 Å and 3 Tl at 2.91 to 3.09 Å.", "At a charge of +2 it or the atoms near it can rearrange, but the best such structure that was found misses being stable by 0.51 eV where it comes nearest: it has 2 Se at 2.49 to 2.79 Å and 2 Tl at 2.81 to 3.04 Å.", "From its element at 0 K, whatever else that would form, it costs 0.15 eV less.", "At a charge of −1 the defect can capture an electron from the conduction-band bottom, which frees 0.67 eV. The atoms then move, by 7.7 amu^½ Å in mass-weighted distance, and give 0.38 eV to phonons, so the emission peaks at 0.29 eV. Of that relaxation, 0.11 eV is the correction for the cell's size, mostly for the ions' polarisation beyond it. The motion and its forces are only those within the cell. By the forces that set off that motion, the phonons' mean energy is 18 meV, and so the Huang–Rhys factor is 21. That makes the band 0.20 eV wide at half its height in the cold, and 0.34 eV at 300 K. The two states' parabolas cross 0.06 eV up, which is the classical barrier to capture without light. Any error in HSE06's gap passes into these energies. This capture is at the level (−1/−2), 0.56 eV above the valence-band top and 0.67 eV below the conduction-band bottom. That isn't among the levels above, since the state at a charge of −1 misses being stable by 0.34 eV where it comes nearest. In that state, with one unpaired electron and 72% of the atoms' spin on three Se and two Tl, it has 1 B at 2.09 Å and 2 Tl at 2.77 Å, and 2 Tl atoms have moved 0.9 Å away from it. Stiff modes rule the phonons' mean energy, so the Huang–Rhys factor is a lower bound. By these energies so much of what the capture frees goes to phonons that it would hardly give light, so its peak and width are only for information. In our tests in GaN, this method's emission peaks were 0.15 to 0.9 eV too low.", "At a charge of +1, where it isn't stable, the last carriers may be the band's own, which only so small a cell holds near the defect. Each charge's spin was chosen at a k-point that splits degenerate levels, and in PBEsol unless another came close there, so a higher one may be the true one. Only its likeliest places were calculated, so a lower one may have been missed. Only the nearest neighbours are listed, so longer bonds may be left out."], "on_the_method": {"known_error": "This sort of defect wasn't checked systematically, but donors' levels deeper than 0.1 eV were 0.4 eV from measured ones on average, and anion vacancies' 0.6 eV; formation energies were 0.5 eV off for Schottky and Frenkel pairs, nearly all in halides, and a like calculation of neutral oxygen vacancies was 0.8 eV off."}}, "run_times": {"this_property": ["Our DFT code, r²SCAN single point (14 atoms, 24 k-points): 13 s on 4 vCPUs (AMD EPYC).", "Our DFT code, r²SCAN single point (14 atoms, 108 k-points): 11 s on 16 vCPUs (AMD EPYC).", "Our DFT code, r²SCAN single point with band energies, 3 runs (14 atoms, 24 k-points): from 10 s (bands at 57 k-points) to 13 s (bands at 78 k-points) on 16 vCPUs (AMD EPYC), summing to 33 s.", "Our DFT code, HSE06 single point with band energies (14 atoms, 40 k-points, bands at 5 k-points): 4.2 min on 16 vCPUs (AMD EPYC).", "Our DFT code, r²SCAN single point with band energies (14 atoms, 72 k-points, bands at 4 k-points): 17 s on 4 vCPUs (AMD EPYC).", "Our DFT code, r²SCAN DFPT Γ-point phonons, permittivity and Born charges with their ground state (14 atoms, 60 k-points, further k-points of its own for the field's response): 2.7 min on 16 vCPUs (AMD EPYC).", "pydefect, finite-size charge corrections, 17 runs: 1 to 4 s each on 4 vCPUs, summing to 37 s.", "Its runs, timed or not, include those on the perfect crystal, and any on an element, but not those behind its hull of competing phases."]}}